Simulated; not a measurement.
{"formula": "Sr2Au6Zn3", "space_group": "R-3c", "property": "plasma frequency and Fermi velocity", "method": {"name": "r²SCAN", "program": "The DFT code and BoltzTraP2 26.3.1", "known_error": "In our tests on 28 metals, its plasma frequencies missed the measured ones by 13% in the median and were mostly too high, most of all in the magnets Fe and FeSn, at 1.7 and 2.6 times the measured."}, "notes": ["BoltzTraP2 interpolated the bands from 8672 irreducible k-points. The sums over the Fermi surface are at 300 K, without spin–orbit coupling. The plasma frequency is Drude's, unscreened. All electrons are taken to have one mean free path λ, which isn't calculated. Correlations that make electrons heavier are left out."], "structure": {"cell": {"a": 8.449, "c": 21.863}, "sites": [["Sr", "12c", 0, 0, 0.092], ["Au", "36f", 0.0149, 0.3714, 0.3492], ["Zn", "18e", 0.188, 0, 0.25]], "relaxed_in": "r²SCAN", "starting_structure": "a calculated one from the Materials Project"}, "values": {"plasma_frequency_eV": 4.38, "rms_fermi_velocity_1e5_m_per_s": 6.68, "resistivity_times_mean_free_path_1e-16_ohm_m2": 18.2, "lowest_plasma_frequency_eV": 4.28, "highest_plasma_frequency_eV": 4.58, "resistivity_times_mean_free_path_along_best_axis_1e-16_ohm_m2": 17.1, "resistivity_times_mean_free_path_along_worst_axis_1e-16_ohm_m2": 18.8}, "ground_state": {"method": "r²SCAN", "program": "dft", "energy_above_hull_meV_per_atom": 0, "magnetic_order": "none"}, "notes_on_the_results": {"notes": ["The plasma frequency is 4.28 eV in the ab plane and 4.58 along c, with a root mean square of 4.38. On their own k-mesh, these sums have 0.34 states per eV and atom at the Fermi level.", "The resistivity times λ is 18.8 × 10⁻¹⁶ Ω m² in the ab plane and 17.1 along c, with a harmonic mean of 18.2."]}, "run_times": {"this_property": ["r²SCAN single point with band energies, 31 runs (22 atoms, 100 k-points): from 15 s (bands at 32 k-points) to 1.9 min (bands at 620 k-points) on 16 vCPUs (AMD EPYC), summing to 45 min.", "BoltzTraP2, band interpolation and Boltzmann transport, 6 runs (22 atoms): from 3 s (8 bands, 32 irreducible k-points) to 60 s (8 bands, 3,009 irreducible k-points) on 4 vCPUs (AMD EPYC), summing to 88 s.", "BoltzTraP2, band interpolation and Boltzmann transport (22 atoms, 8 bands, 8,672 irreducible k-points): 4.6 min on 32 vCPUs (AMD EPYC).", "Together these used 15 vCPU-hours."]}}